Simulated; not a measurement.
{"formula": "MgV2O4", "space_group": "P1", "property": "surface energy and band edges", "of": {"face": "(0 1 2)", "terminations": ["2 Mg (out of 3 Mg), with V6O12 at 1.05 Å beneath it as cut", "Mg (out of 3 Mg), with MgV5O12 at 1.03 Å beneath it as cut"]}, "method": {"name": "r²SCAN+U (U = 1 eV on V) on a slab", "program": "dft"}, "notes": ["The cut shares one plane's atoms unevenly between the two sides, and a face that ends in a whole plane can have very different values.", "The cut breaks 10.4 V–O (1.98 to 2.11 Å) and 6.6 Mg–O (1.95 to 2.10 Å) bonds per nm², for the two new faces together.", "The slab's two sides differ, so its energy and stress are their means, and any pair of numbers is in the order of the terminations.", "In the slab's middle, the orbitals that have a U started from the crystal's own filling. Near its faces they went on from a thinner slab's, which had started from that too. The free atoms were slightly shaken. The outer ions' other fillings weren't searched, and one may lie lower.", "The slab is bare and stoichiometric. A learned potential (PET-OMat) chose its cut and starting positions, from which r²SCAN+U relaxed it, with its middle held.", "The remaining notes are on the crystal's structure and ground state.", "In our tests on oxides, the gap in r²SCAN with a U missed measured ones by 0.5 eV on average, and was about as often too wide as too narrow.", "r²SCAN+U can choose the wrong magnetic order, or give one to a crystal that really has none.", "With a U, an order of the d orbitals can distort a crystal far more than it really does."], "caution": "Some of these results are doubtful; see the notes after them.", "values": {"mean_surface_energy_J_per_m2": null, "ionisation_energy_eV": null, "electron_affinity_eV": null}, "structure": {"cell": {"a": 5.944, "b": 5.946, "c": 14.63, "alpha": 89.55, "beta": 89.56, "gamma": 60.28}, "sites": [["Mg", "1a", 0, 0, 0], ["Mg", "1a", 0.0012, 0.0063, 0.6271], ["Mg", "1a", 0.0022, 0.9996, 0.25], ["Mg", "1a", 0.3377, 0.3341, 0.3323], ["Mg", "1a", 0.6683, 0.6708, 0.6695], ["Mg", "1a", 0.6695, 0.6677, 0.9153], ["V", "1a", 0.1686, 0.1679, 0.7919], ["V", "1a", 0.1692, 0.6736, 0.7913], ["V", "1a", 0.3336, 0.3329, 0.9579], ["V", "1a", 0.3336, 0.3379, 0.5822], ["V", "1a", 0.3383, 0.8349, 0.4579], ["V", "1a", 0.4968, 0.0023, 0.1238], ["V", "1a", 0.4992, 0.5025, 0.1247], ["V", "1a", 0.6725, 0.6644, 0.2899], ["V", "1a", 0.6733, 0.1699, 0.7909], ["V", "1a", 0.8347, 0.8354, 0.4577], ["V", "1a", 0.8355, 0.3389, 0.4571], ["V", "1a", 0.9993, 0.5006, 0.1246], ["O", "1a", 0.0079, 0.0077, 0.8671], ["O", "1a", 0.0097, 0.996, 0.3847], ["O", "1a", 0.0331, 0.4877, 0.8714], ["O", "1a", 0.1538, 0.1692, 0.5364], ["O", "1a", 0.162, 0.69, 0.5376], ["O", "1a", 0.1744, 0.639, 0.0432], ["O", "1a", 0.1821, 0.1725, 0.0472], ["O", "1a", 0.3098, 0.8512, 0.7149], ["O", "1a", 0.3263, 0.3446, 0.1983], ["O", "1a", 0.3323, 0.3335, 0.7121], ["O", "1a", 0.3588, 0.8193, 0.2023], ["O", "1a", 0.4894, 0.4902, 0.8688], ["O", "1a", 0.4972, 0.0308, 0.8739], ["O", "1a", 0.5146, 0.972, 0.3763], ["O", "1a", 0.525, 0.5074, 0.3769], ["O", "1a", 0.6378, 0.1837, 0.0458], ["O", "1a", 0.6623, 0.6758, 0.5326], ["O", "1a", 0.6735, 0.6579, 0.0507], ["O", "1a", 0.685, 0.1591, 0.5352], ["O", "1a", 0.8108, 0.8316, 0.2052], ["O", "1a", 0.8252, 0.3613, 0.2073], ["O", "1a", 0.8418, 0.3139, 0.7131], ["O", "1a", 0.8479, 0.8474, 0.7165], ["O", "1a", 0.981, 0.5175, 0.3805]], "relaxed_in": "r²SCAN+U (U = 1 eV on V)", "starting_structure": "a calculated one from the Materials Project", "slab": {"atoms": 210, "thickness_A": 21.1, "surface_cell": {"a": 5.94, "b": 17.87, "gamma": 89.5}}}, "ground_state": {"method": "r²SCAN+U", "program": "dft", "energy_above_hull_meV_per_atom": 15, "magnetic_order": "ferrimagnetic", "kind_of_order_is_decided_in_this_method": false}, "notes_on_the_results": {"notes": ["Those differ slightly, which adds to the error of any difference between the runs, and can by itself fail a check.", "The slab, or the cell that it's set against, may not have kept the crystal's state of spins and orbitals. So its figures are unreliable, and none is given as a value.", "The remaining notes are on the crystal's structure and ground state.", "The crystal's relaxation began in space group P3m1 with 42 atoms in the primitive cell, and didn't keep that symmetry.", "The crystal lies 15 meV per atom above another structure of this formula, one from the Materials Project in space group I4_1/a.", "The magnetic order is undecided, since the lowest states are too close to rank with confidence."], "on_the_method": {"known_error": "None applies, since it gives no value."}}, "run_times": {"this_property": ["The learned potential PET-OMat, first guess at the structure, which DFT may not use (42 atoms): 12 s on 4 vCPUs (AMD EPYC).", "The learned potential PET-OMat, screening and relaxations of candidate slabs, 8 runs: from 8 s (at most 96 atoms) to 20 min (at most 200 atoms, 14 faces) on 16 vCPUs, summing to 43 min.", "r²SCAN+U single point, with its SCF unconverged, 3 runs (210 atoms, 10 k-points, spin-polarised, cell with vacuum): 2.2 to 5.6 h each on 32 vCPUs (Intel Xeon), summing to 10 h.", "r²SCAN+U single point, out of memory, 2 runs (210 atoms, 10 k-points, spin-polarised, cell with vacuum): 33 to 48 s each on 32 vCPUs (Intel Xeon).", "r²SCAN+U single point (210 atoms, 10 k-points, spin-polarised, cell with vacuum): 4.4 h on 32 vCPUs (Intel Xeon).", "r²SCAN+U single point, 9 runs (spin-polarised): from 72 s (42 atoms, 120 k-points) to 13 min (168 atoms, 10 k-points, cell with vacuum) on 16 vCPUs, summing to 64 min.", "r²SCAN+U single point, 13 runs (spin-polarised): from 8.3 min (42 atoms, 660 k-points) to 3.4 h (252 atoms, 24 k-points, cell with vacuum) on 32 vCPUs, summing to 14 h.", "r²SCAN+U relaxation in a fixed cell, 7 runs (spin-polarised): from 4.2 min (42 atoms, 80 k-points, 6 steps) to 74 min (168 atoms, 4 k-points, cell with vacuum, 15 steps) on 16 vCPUs (Intel Xeon), summing to 3.8 h.", "r²SCAN+U relaxation in a fixed cell, 3 runs (spin-polarised, cell with vacuum): from 24 min (210 atoms, 8 k-points, 18 steps) to 29 min (168 atoms, 14 k-points, 10 steps) on 32 vCPUs (AMD EPYC), summing to 80 min.", "r²SCAN+U single point with band energies (210 atoms, 10 k-points, bands at 22 k-points, spin-polarised, cell with vacuum): 13 min on 32 vCPUs (AMD EPYC).", "r²SCAN+U single point with band energies, 2 runs (42 atoms, bands at 1 k-point, spin-polarised): 71 s (24 k-points) and 1.8 min (50 k-points) on 16 vCPUs (Intel Xeon).", "HSE06 single point with band energies (42 atoms, 24 k-points, bands at 1 k-point, spin-polarised): 9.1 min on 32 vCPUs (Intel Xeon).", "Together these used 1078 vCPU-hours.", "These runs were for 6 cuts of its faces together."]}}